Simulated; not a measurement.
{"formula": "NiSi", "space_group": "Pm-3m", "property": "Seebeck coefficient against doping and temperature", "of": {"carriers": "holes"}, "method": {"name": "Boltzmann equation at a constant relaxation time, on HSE06's bands with spin–orbit coupling, as our own script fitted them to its levels and r²SCAN's", "program": "The DFT code and BoltzTraP2 26.3.1", "known_error": "In our tests on five undoped semimetals at 300 K, it had the wrong sign in two, and missed the measured coefficients by 8 to 79 μV/K, while it gave another, Fe₂VAl, a false gap of about 1 eV. In later tests with the DFT code on ScAs and WSi₂, whose bands overlap by over 1 eV, it had the right signs, and missed their small coefficients by up to 7 μV/K. Our only test on a doped crystal whose bands overlap by over 0.1 eV in r²SCAN was Cu₃SbSe₄, which is really a semiconductor, and there it missed measured coefficients by up to 370 μV/K."}, "notes": ["Each mass is that of one parabolic band with as many holes and the same conductivity or Seebeck coefficient. Those are of the holes alone, and count the undoped crystal's own among them.", "While one sign of carrier conducts, the coefficient depends on how the relaxation time changes with energy, and not on its length. The second set of values has scattering in proportion to the density of states, which in doped crystals missed measurements by more, nearly always falling short, and sometimes had the wrong sign. Among undoped semimetals it had the measured sign in CoSi, NbP, NbAs, TaAs and ScAs, but on r²SCAN's bands not in Fe₂VAl.", "Doping only moves the Fermi level in the static crystal's bands, which is crude at 10²¹ per cm³. Phonon drag and polarons are left out, and whether the crystal can be so doped or so heated isn't calculated."], "caution": "Some of these results are doubtful; see the notes after them.", "structure": {"cell": {"a": 2.8}, "sites": [["Ni", "1a", 0, 0, 0], ["Si", "1b", 0.5, 0.5, 0.5]], "relaxed_in": "r²SCAN", "starting_structure": "a calculated one from the Materials Cloud three-dimensional crystals database, as copied in the data set Massive Atomic Diversity"}, "values": {"seebeck_coefficient_microvolt_per_K": null}, "ground_state": {"method": "r²SCAN", "program": "dft", "energy_above_hull_meV_per_atom": 239, "magnetic_order": "none"}, "notes_on_the_results": {"notes": ["The interpolation misses further points by about 13 meV and puts a band edge 190 meV beyond every calculated level, which is more than our check allows. So the figures are only a guide, and aren't counted as this crystal's values.", "The bands are r²SCAN's, corrected by a fit to HSE06's own levels at 96 k-points. Near the edges the fit misses a point that is left out of it by about 14 meV, on average.", "The bands have an overlap of 3.60 eV, against an overlap of 3.04 eV in r²SCAN with spin–orbit coupling. A narrow gap or an overlap can change much with the method, and these results with it.", "Within 0.3 eV of their top, the valence bands have maxima at Γ (one valley).", "BoltzTraP2 interpolated the bands from 626 k-points that symmetry leaves distinct, and misses further points in and around the overlap by about 13 meV.", "If the real crystal has a gap, even HSE06 may leave it too narrow or closed, since the structure was relaxed without one, which can move the bonds that set it.", "The undoped crystal's own electrons and holes change the coefficient by 10 μV/K or more up to 10²⁰ per cm³ at 300 K, up to 10²⁰ at 600 K and up to 10²¹ at 900 K, and the second set's often at heavier doping and lower temperature too. Those values hang on the overlap, and on giving electrons and holes the same relaxation time.", "The undoped values hang on the overlap, and the coefficient above all on the assumption that electrons and holes have the same relaxation time.", "The highest power factor is sought among the dopings of 10¹⁷ to 10²¹ per cm³ that give the coefficient the carriers' own sign, and leave the Fermi level within 0.5 eV of the overlap. At 300, 600 and 900 K it is still rising at one of those limits. At 300, 600 and 900 K its coefficient is under 100 μV/K in size, so the carriers' own conduction of heat would leave a poor thermoelectric.", "The remaining notes are on the crystal's structure and ground state.", "The crystal lies 239 meV per atom above another structure of this formula, a measured one (COD 2300558) in space group Pnma."]}, "run_times": {"this_property": ["r²SCAN+SOC single point with band energies, 8 runs (2 atoms, 2,916 k-points): from 5 s (bands at 28 k-points) to 14 s (bands at 279 k-points) on 4 vCPUs (AMD EPYC), summing to 70 s.", "Gaussian-process model of a hybrid's correction to the bands, 4 runs: 2 s each on 4 vCPUs (AMD EPYC), summing to 8 s.", "HSE06+SOC single point with band energies, 3 runs (2 atoms, 500 k-points, light settings): from 11 s to 16 s (both of those: bands at 20 k-points) on 16 vCPUs, summing to 43 s.", "BoltzTraP2, band interpolation and Boltzmann transport (2 atoms, 7 bands, 626 irreducible k-points): 2.8 min on 4 vCPUs (AMD EPYC).", "BoltzTraP2, band interpolation and search for valleys (2 atoms, 7 bands, 626 irreducible k-points): 2.2 min on 4 vCPUs (AMD EPYC).", "Together these used 37 vCPU-minutes."]}}